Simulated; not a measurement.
{"formula": "Co6Ge2B", "space_group": "Amm2", "property": "phonon-limited electrical resistivity", "method": {"name": "Harmonic phonons and their coupling to each spin's electrons by linear response in PBEsol, without spin–orbit coupling, and then the Boltzmann equation with the spins held in the ground state's order, whose result our own script scales to the converged plasma energies", "program": "dft", "known_error": "It leaves out magnons and disorder of the spins, and in our tests it gave 0.24 to 0.79 times the measured resistivities of seven magnets that are ordered at 300 K, and Fe's current a polarisation of 21%, against 77% measured in a film (arXiv:2412.20531)."}, "notes": ["The mesh of phonons stands for a supercell 13 Å wide.", "Magnons and disorder of the spins are left out. They add to the resistivity and mix the two spins' currents, the more so the nearer the ordering temperature is, which isn't calculated here.", "A magnet's phonons are interpolated plainly, with no correction from the mesh for the Fermi surface, which can put λ a fifth or more off.", "These numbers are for spins that are held in order, which can itself make directions differ. If the real crystal orders only below 300 K, or not at all, then at 300 K its current isn't polarised, and any disordered moments may scatter more than the phonons do.", "It's in PBEsol since we don't run r²SCAN's linear response on magnets.", "The remaining notes are on the crystal's structure and ground state.", "r²SCAN puts the magnetic metals Cr, Fe and Co too low in energy beside many of their compounds, so one that has been made can seem unstable, most of all where that element is among its competing phases.", "r²SCAN can give a metal moments that are too large, or that the real one lacks, and can choose the wrong order."], "caution": "Some of these results are doubtful; see the notes after them.", "structure": {"cell": {"a": 2.784, "b": 11.089, "c": 6.23}, "sites": [["Co", "2a", 0, 0, 0], ["Co", "2b", 0.5, 0, 0.3575], ["Co", "4d", 0, 0.1171, 0.6361], ["Co", "4e", 0.5, 0.1836, 0.9554], ["Ge", "4d", 0, 0.1739, 0.2664], ["B", "2b", 0.5, 0, 0.7532]], "relaxed_in": "r²SCAN", "starting_structure": "a calculated one from the Open Quantum Materials Database"}, "values": {"resistivity_300K_microohm_cm": 170, "resistivity_by_axis_300K_microohm_cm": {"a": 84, "b": 370, "c": 370}, "current_weighted_mean_free_path_300K_nm": 1.1, "size_of_the_currents_spin_polarisation_percent": 0, "carriers_by_spin": {"each": {"plasma_energy_eV": 1.4, "states_at_fermi_level_per_eV_per_atom": 0.51, "electron_phonon_coupling_lambda": 0.56, "transport_electron_phonon_coupling": 0.69}}}, "ground_state": {"method": "r²SCAN", "program": "dft", "energy_above_hull_meV_per_atom": 84, "magnetic_order": "antiferromagnetic"}, "notes_on_the_results": {"notes": ["The values aren't for the structure given, but for the one to which it relaxes again in PBEsol, where its volume is 2.9% smaller and its cell's proportions change by 3%. The moments within its atoms' spheres are 33% below the ground state's.", "The resistivity that is given without an axis is the inverse of the conductivity's mean over directions, any mean free path is a mean too, and each plasma energy a root mean square. The mean free path is so short that a real crystal's resistivity would begin to saturate.", "The two spins conduct alike along every direction, so the current isn't polarised.", "Any mean free path isn't scaled to the converged plasma energies, and its convergence wasn't checked. With an eighth of the points on the mesh for the Fermi surface, the resistivity differs by up to 7%. For any spin that carries much of the current, the full mesh's density of states is within 3% of the converged one. The phonons' own mesh wasn't refined. At q = (0, 0, 0.5), q = (0, 0.5, 0), q = (0.5, 0, 0), q = (0.5, 0, 0.5), q = (0.5, 0.5, 0) and q = (0.5, 0.5, 0.5) in the reciprocal axes of the cell that is given, where a distortion would double the magnetic cell, the phonons are merely interpolated, so an instability there could be missed.", "The remaining notes are on the crystal's structure and ground state.", "The crystal's relaxation began in space group P-62m with 9 atoms in the primitive cell, and didn't keep that symmetry."]}, "run_times": {"this_property": ["PBEsol single point (18 atoms, 60 k-points, spin-polarised): 30 s on 4 vCPUs (Intel Xeon).", "PBEsol single point (18 atoms, 468 k-points, spin-polarised): 45 s on 16 vCPUs (Intel Xeon).", "PBEsol relaxation (18 atoms, 210 k-points, spin-polarised, 6 steps): 14 s on 16 vCPUs (AMD EPYC).", "PBEsol DFPT electron–phonon coupling with its ground state and Boltzmann resistivity (18 atoms, 270 k-points, 10-point q-mesh, 5,120-point fine k- and q-mesh, spin-polarised): 11 h on 60 vCPUs (Intel Xeon).", "Together these used 637 vCPU-hours."]}}